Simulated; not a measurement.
{"formula": "Ti2Zn", "space_group": "Cmcm", "property": "magnetic ground state among collinear orders", "method": {"name": "r²SCAN", "program": "dft", "known_error": "On metals with no moment on V to Ni or in an f shell in our tests, it told rightly whether a magnet has a net moment or is an antiferromagnet in 4 of 7, gave moments to 7 of 18 that have no magnetic order, and made weak magnets' moments several times too large. Its competing phases and elements may have used any of our builds. Put on one zero, their energies agreed within 0.13 meV per atom in nine of ten, but about one magnetic run in fifty ended in another state."}, "notes": ["The moments are spins alone, and a site's is that within a sphere whose radius is about 0.4 of its atom's shortest bond.", "A label such as Ti1 counts that element's sites, in the structure's order.", "The polarisation is averaged over about 0.1 eV.", "r²SCAN can give a metal moments that are too large, or that the real one lacks, and can choose the wrong order."], "caution": "Some of these results are doubtful; see the notes after them.", "values": {"magnetic_order": "ferromagnetic", "kind_of_order_is_decided_in_this_method": true, "net_moment_μB_per_formula_unit": 0.6, "magnetisation_T": 0.15, "site_moments_μB": {"Ti1": -0.16, "Ti2": 0.61}, "spin_polarisation_at_fermi_level_percent": 7, "list_of_orders": [{"order": "parallel spins", "energy_meV_per_magnetic_atom": 0}, {"order": "spins opposed in none of the Ti2–Ti2 pairs at 2.73 Å, all of the Ti1–Ti2 pairs at 2.89 Å and all of the Ti1–Ti1 pairs at 3.12 Å", "energy_meV_per_magnetic_atom": 4.1}, {"order": "spins opposed in half of the Ti2–Ti2 pairs at 2.73 Å, half of the Ti1–Ti2 pairs at 2.89 Å and none of the Ti1–Ti1 pairs at 3.12 Å (0.5 μB on Ti)", "energy_meV_per_magnetic_atom": 7.1}]}, "structure": {"cell": {"a": 3.245, "b": 13.608, "c": 4.371}, "sites": [["Ti", "4c", 0, 0.0818, 0.25], ["Ti", "4c", 0, 0.7577, 0.25], ["Zn", "4c", 0, 0.4163, 0.25]], "relaxed_in": "r²SCAN", "starting_structure": "a calculated one from the Open Quantum Materials Database"}, "ground_state": {"method": "r²SCAN", "program": "dft", "energy_above_hull_meV_per_atom": 50}, "notes_on_the_results": {"notes": ["By their coarse meshes of k-points, the list's energies can be several meV off.", "The crystal lies 50 meV per atom above another structure of this formula, one from the Materials Project in space group I4/mmm.", "This is the lowest state found from 11 collinear starts. The list's distances and energies, per magnetic atom, are from rougher runs with fewer k-points, on the structure relaxed from parallel spins. With the full k-points, and relaxed only where that promised a gain, the best other state lies 4.1 meV per magnetic atom higher. The list leaves out further states, from +7.2 up. The atoms that count as magnetic here are half of the Ti."]}}